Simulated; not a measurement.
{"formula": "TiNbCu", "space_group": "P4/nmm", "property": "optical response and colour of a metal", "method": {"name": "r²SCAN", "program": "dft", "known_error": "In our tests on 21 metals, its reflectance near 633 nm missed the measured one by 4 percentage points in the median, but by 19 to 28 in copper, TiN and AuAl₂, and in an earlier test by 38 in VN."}, "notes": ["The spectrum is that of independent particles, without local fields or spin–orbit coupling. The free electrons' damping isn't calculated, but taken as 0.1 eV. The transitions between bands are smeared by 0.1 eV, and their lifetimes, which would smooth peaks and dips, are left out.", "A reflectance is a flat surface's at normal incidence, and the colour is that of its mirror reflection in daylight. They and ε are means over polarisations. The film is free-standing and has that mean ε, and the sunlight is AM1.5G. The sphere is far smaller than the wavelength, and a value for a range is a mean over photon energy.", "r²SCAN puts the filled d bands of Cu too high, so any transitions from them begin too low, in a true metal by some tenths of an eV.", "The lowest plasmon is taken as the first energy at which ε₁ rises through zero with an ε₂ under 2, or under 5 if that zero is sharp. The strongest peak of energy loss can lie far higher. Over 8 eV ε₁ often grazes zero, so the plasmon can be many eV wide, and another zero could have counted. Its energy hasn't been tested against measurement."], "values": {"unscreened_plasma_energy_of_free_electrons_eV": 5.18, "least_unscreened_plasma_energy_over_polarisations_eV": 3.66, "polarisation_of_plasmon_and_onset": "across c", "lowest_plasmon_eV": 12.2, "interband_onset_eV": null, "reflectance_percent": {"450 nm": 57, "550 nm": 57, "633 nm": 62, "650 nm": 62}, "permittivity_at_633_nm": {"ε1": -5.6, "ε2": 27}, "interband_ε2": {"0.5 eV": 40, "0.75 eV": 39, "1 eV": 30, "1.25 eV": 46, "1.5 eV": 37, "2 eV": 26, "3 eV": 16, "5 eV": 12}, "plasmonic_quality_−ε1/ε2_at_633_nm": 0.2, "colour_CIELAB": {"L*": 81, "a*": 4, "b*": 2, "C*": 4}, "sunlight_absorbed_by_an_opaque_piece_percent": 37, "daylight_through_a_10_nm_film_percent": 19, "width_of_hyperbolic_range_eV": 0.0, "absorption_of_a_small_sphere_in_water_um2_per_um3": {"400 to 700 nm": 13, "700 to 1350 nm": 3.8}, "mean_interband_ε2_from_800_to_2500_nm": 38}, "structure": {"origin_choice": 2, "cell": {"a": 3.21, "c": 8.986}, "sites": [["Ti", "2c", 0.25, 0.25, 0.2258], ["Nb", "2c", 0.25, 0.25, 0.5896], ["Cu", "2c", 0.25, 0.25, 0.9302]], "relaxed_in": "r²SCAN", "starting_structure": "a calculated one from the Alexandria database"}, "ground_state": {"method": "r²SCAN", "program": "dft", "energy_above_hull_meV_per_atom": 21, "magnetic_order": "none"}, "notes_on_the_results": {"notes": ["The free electrons' plasma energy is 5.18 eV (5.8 across c and 3.7 along c). The plasmon is given for light polarised across c, where the crystal conducts best. With the transitions between bands, the lowest plasmon lies at 12.20 eV, where that polarisation's ε₁ rises through zero and ε₂, with the free electrons' part, is 1.3.", "Up to 8 eV, the mean ε₂ of the transitions between bands has a local peak of 47 at 1.3 eV. For light polarised across c, the ε₂ of the transitions between bands is already over 1 at 0.3 eV, the lowest energy that is looked at, so no onset is given. A clear window, in which it stays under 1 just above the plasmon, is looked for only where the plasmon lies under 5 eV.", "At 633 nm, depending on the polarisation, it reflects 60% across c and 67% along c, a contrast of 7 points.", "The absorption of a small sphere of it in water has no strong, clear peak between 0.5 and 5 eV, but rises to 44 μm² per μm³ by 5 eV. The sphere's plasmon needs ε₁ near −3.5 and a small ε₂.", "From 2.37 eV to 3.68 eV, ε₁ is negative for one polarisation and positive for another, and that is the widest of several such stretches. But to count as hyperbolic it has to be larger in size than ε₂ in both, and no such range is 0.05 eV wide. Within that stretch it comes nearest at 2.64 eV, where ε is −5.5 + 21i across c and 2.1 + 19i along c."]}, "run_times": {"this_property": ["r²SCAN single point with independent-particle optics (6 atoms, 726 k-points, 49 empty bands, k·p interpolation between the k-points): 5.6 min on 4 vCPUs (AMD EPYC)."]}}